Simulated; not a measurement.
{"formula": "Na3PdO4", "space_group": "P2/c", "property": "magnetic ground state among collinear orders", "method": {"name": "r²SCAN", "program": "dft", "known_error": "On oxides and halides that come out as metals without a U in our tests, it told rightly whether a magnet has a net moment or is an antiferromagnet in 25 of 44, and gave moments to 32 of 38 that have no magnetic order. Its competing phases and elements may have used any of our builds. Put on one zero, their energies agreed within 0.13 meV per atom in nine of ten, but about one magnetic run in fifty ended in another state."}, "notes": ["The moments are spins alone, and a site's is that within a sphere whose radius is about 0.4 of its atom's shortest bond.", "A label such as O1 counts that element's sites, in the structure's order.", "Without a U, r²SCAN can turn an insulating oxide or halide with moments into a metal.", "r²SCAN can give a metal moments that are too large, or that the real one lacks, and can choose the wrong order."], "caution": "Some of these results are doubtful; see the notes after them.", "values": {"magnetic_order": "ferromagnetic", "kind_of_order_is_decided_in_this_method": true, "net_moment_μB_per_formula_unit": 1.0, "magnetisation_T": 0.13, "site_moments_μB": {"Pd": 0.26, "O1": 0.23, "O2": 0.09}, "spin_polarisation_at_fermi_level_percent": -100, "whole_band_gap_of_the_insulating_spin_eV": 1.83, "list_of_orders": [{"order": "parallel spins", "energy_meV_per_magnetic_atom": 0}, {"order": "spins opposed in none of the Pd–Pd pairs at 3.12 Å, none at 5.54 Å and all at 5.62 Å", "energy_meV_per_magnetic_atom": 11.4}, {"order": "spins opposed in all of the Pd–Pd pairs at 3.12 Å, none at 5.54 Å and all at 5.62 Å", "energy_meV_per_magnetic_atom": 23}, {"order": "spins opposed in all of the Pd–Pd pairs at 3.12 Å, none at 5.54 Å and none at 5.62 Å", "energy_meV_per_magnetic_atom": 24}]}, "structure": {"cell": {"a": 5.657, "b": 6.414, "c": 5.389, "beta": 109.57}, "sites": [["Na", "2e", 0, 0.119, 0.25], ["Na", "2e", 0, 0.6194, 0.25], ["Na", "2f", 0.5, 0.3817, 0.25], ["Pd", "2f", 0.5, 0.8772, 0.25], ["O", "4g", 0.2758, 0.3343, 0.5343], ["O", "4g", 0.2993, 0.1044, 0.9974]], "relaxed_in": "r²SCAN", "starting_structure": "a calculated one from the Alexandria database"}, "ground_state": {"method": "r²SCAN", "program": "dft", "energy_above_hull_meV_per_atom": 73}, "notes_on_the_results": {"notes": ["By their coarse meshes of k-points, the list's energies can be several meV off.", "The polarisation is averaged over about 0.1 eV, and is negative since it favours the minority spin.", "This is the lowest state found from 14 collinear starts. The list's distances and energies, per Pd, are from rougher runs with fewer k-points, on the structure relaxed from parallel spins. With the two compared states relaxed and with the full k-points, the best other state lies 10.6 meV per Pd higher. The list leaves out further states, from +30 up.", "It is a half-metal, with its gap in the majority spin."]}}